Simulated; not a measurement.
{"formula": "Sr2CaWO6", "space_group": "P2_1/c", "property": "an insulator's quasiparticle gap, as photoemission measures it", "method": {"name": "a repeat of G₀W₀, starting from the crystal as relaxed in r²SCAN", "program": "VASP 6.6.1", "settings": {"start": "r²SCAN"}, "as_run": ["G₀W₀ was repeated only on a coarser k-mesh and with the smaller bases, with no estimate of the repeat's own error. The corrections for finer meshes and for the largest basis are our DFT code's in both results, and are unchecked."], "by_quantity": ["band gap, least direct gap: G₀W₀ from r²SCAN"], "the_first_calculation_in_general": "One step of many-body perturbation theory corrects a starting functional's band edges for screened exchange and correlation. Excitons, phonons and spin–orbit coupling, which usually lower absorption edges, are left out. Started from r²SCAN it averaged 0.1 eV above 24 simple solids' measured gaps, and started from HSE06 0.3, scattering by 0.2. From r²SCAN, shallow filled d levels left gaps too narrow, by 1.4 eV in CuCl and 0.5 in ZnO, probably partly because our basis is incomplete. Our DFT code calculates the quasiparticle levels. Our own scripts extrapolate them in plane waves and k-points, interpolate the corrections onto the crystal's denser bands, and for heavy atoms may estimate spin–orbit coupling from its effect in r²SCAN."}, "caution": "Some of these results are doubtful; see the notes after them.", "structure": {"cell": {"a": 5.759, "b": 5.876, "c": 10.026, "beta": 125.22}, "sites": [["Sr", "4e", 0.2391, 0.0426, 0.7485], ["Ca", "2a", 0, 0, 0], ["W", "2d", 0.5, 0, 0.5], ["O", "4e", 0.1918, 0.1874, 0.4602], ["O", "4e", 0.2691, 0.7325, 0.4524], ["O", "4e", 0.3557, 0.0271, 0.2733]], "relaxed_in": "r²SCAN", "starting_structure": "a measured one from the Crystallography Open Database"}, "values": {"band_gap_by_G₀W₀_from_r²SCAN_in_eV": 5.32, "least_direct_gap_by_G₀W₀_from_r²SCAN_in_eV": 5.35, "excess_of_the_least_direct_gap_over_the_band_gap_by_G₀W₀_from_r²SCAN_in_eV": 0.02}, "notes_on_the_results": {"notes": ["VASP repeated G₀W₀ from r²SCAN on the ground state's structure, with its own PAW files, on 2 k-points. A band edge lies off that mesh, so the two codes are taken to differ there as they do on it. VASP also repeated the runs that extrapolate the basis, up to a cutoff of 165 eV in the screening, on a coarse mesh. The corrections for finer meshes and higher cutoffs are our DFT code's.", "Band gap by G₀W₀: 5.32 eV with VASP's runs in place of those of our DFT code, against 5.25 from our DFT code alone. The least direct gap is 5.35 eV, against 5.27.", "G₀W₀ was repeated only on a coarser k-mesh and with the smaller bases, with no estimate of the repeat's own error. The corrections for finer meshes and for the largest basis are our DFT code's in both results, and are unchecked."]}, "run_times": {"this_calculation": ["VASP, G₀W₀@r²SCAN quasiparticle energies with their ground state, 2 runs (20 atoms, 2 k-points): 4.3 min (704 bands, 100 eV screening cutoff) and 4.5 min (752 bands, 105 eV screening cutoff) on 16 vCPUs (Intel Xeon).", "VASP, G₀W₀@r²SCAN quasiparticle energies with their ground state (20 atoms, 2 k-points, 1,440 bands, 165 eV screening cutoff): 6.8 min on 60 vCPUs (AMD EPYC).", "Together these used 9.1 vCPU-hours."]}}